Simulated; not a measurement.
{"formula": "K2CaNpF8", "space_group": "I-4m2", "property": "orbital make-up of the electronic states", "method": {"name": "r²SCAN+U (U = 1 eV on Np), with Löwdin's projections of the states", "program": "dft", "known_error": "We haven't tested it with a U on an f shell, and without a U another choice of orbitals often changes a share by 10 to 60% of itself, and typically moves a centre by 0.1 eV, or by 0.3 for an early metal's d and 0.7 for a metal's p."}, "notes": ["The DFT code projects the states on free atoms' orbitals, made orthogonal by Löwdin's method, and our own script averages over energy, so counts and shares are approximate.", "A shell's centre is the mean energy of the middle 80% of its filled states, over all its element's atoms, and its marks are the means around their 10% and 90% points. Its count includes its share of the bonds, so a formally empty shell has one too.", "What a shell has below the lowest energy that is counted, as in the 2s bands of N, O and F, is left out, so its count can be short.", "Energies are from the valence-band top, and states are counted down to −12 eV, or −17 for K 3p. A shell may have gaps between its marks, so its centre is a mean and needn't be a level. Weight in a distant band can pull a mark far out, and the centre too.", "The U lowers the filled states of the shell that it acts on and raises the empty ones, so these figures depend on its size.", "In reality the 5f states of Np are much changed by spin–orbit coupling and by correlation, which are left out, so their figures are only a rough guide.", "The shares of the highest filled and the lowest empty state are means over any states that are degenerate with them. Those within 0.3 eV can differ, since a flatter band nearby can outweigh that state.", "The rest of the states lies in shells that aren't named, such as most elements' outer s, or in no orbital, as between the atoms. Most metals' empty p shells aren't projected on, so their neighbours' counts and shares take in part of that weight.", "The empty d shell of Ca is projected on for the shares, and not for the counts.", "The d shells of Ca and Np are wide enough to take in part of the neighbours' states, so their weight in the filled states can be too high.", "The remaining notes are on the crystal's structure and ground state.", "The ground state's moments on neptunium are the spins alone, without the orbital moments that spin–orbit coupling brings. The real moments on neptunium, and their order, may be quite different, or they may vanish.", "With spin–orbit coupling a gap in r²SCAN+U is usually too narrow, so it needn't be nearer the real one than the gap without.", "r²SCAN+U can choose the wrong magnetic order, or give one to a crystal that really has none."], "caution": "The crystal's structure or ground state is in some doubt; see the notes after the results.", "values": {"filled_shells": {"K 3p": {"electrons_per_atom": 6.0, "centre_eV": -10.58, "lower_mark_eV": -10.7, "upper_mark_eV": -10.5}, "Np 6d": {"electrons_per_atom": 1.1, "centre_eV": -4.09, "lower_mark_eV": -4.3, "upper_mark_eV": -3.6}, "Np 5f": {"electrons_per_atom": 3.6, "centre_eV": -0.61, "lower_mark_eV": -3.4, "upper_mark_eV": 0.0}, "F 2p": {"electrons_per_atom": 5.6, "centre_eV": -3.05, "lower_mark_eV": -4.2, "upper_mark_eV": -2.1}}, "shares_within_0.3_eV_of_the_valence_band_top_percent": {"Np 5f": 88, "F 2p": 11, "the rest": 1}, "shares_within_0.3_eV_of_the_conduction_band_bottom_percent": {"Np 5f": 94, "F 2p": 5, "the rest": 1}, "shares_of_the_highest_filled_state_percent": {"Np 5f": 86, "F 2p": 13, "the rest": 1}, "shares_of_the_lowest_empty_state_percent": {"Np 5f": 95, "F 2p": 4, "the rest": 1}, "other_spins_edge_below_the_valence_band_top_eV": 1.85, "other_spins_edge_above_the_conduction_band_bottom_eV": 1.01, "top_and_bottom_have_opposite_spins": false}, "structure": {"cell": {"a": 5.834, "c": 10.975}, "sites": [["K", "2a", 0, 0, 0], ["K", "2c", 0, 0.5, 0.25], ["Ca", "2b", 0, 0, 0.5], ["Np", "2d", 0, 0.5, 0.75], ["F", "16j", 0.2115, 0.261, 0.6288]], "relaxed_in": "r²SCAN+U (U = 1 eV on Np)", "starting_structure": "a calculated one from the Alexandria database"}, "ground_state": {"method": "r²SCAN+U", "program": "dft", "energy_above_hull_meV_per_atom": 28, "magnetic_order": "ferromagnetic", "kind_of_order_is_decided_in_this_method": false}, "notes_on_the_results": {"notes": ["The highest energy at which K 3p holds most of the states is −10.42 eV, and the next band begins 5.85 eV above that.", "The remaining notes are on the crystal's structure and ground state.", "The magnetic order is undecided, since the lowest states are too close to rank with confidence.", "The electrons with a U may settle in several states, and this is the lowest that a search found in this cell."]}, "run_times": {"this_property": ["r²SCAN+U single point with density of states, 2 runs (12 atoms, 5×5×5 k-mesh, 11×11×11 k-mesh for the density of states, spin-polarised): 39 to 40 s each on 16 vCPUs (Intel Xeon).", "Of these, the runs added for the analysis of the shells (methods run: r²SCAN+U) used 10 vCPU-minutes.", "Of these, the runs added for the analysis of the band edges (methods run: r²SCAN+U) used 11 vCPU-minutes.", "A calculation may also rest on runs that weren't added for it."]}}